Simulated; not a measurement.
{"formula": "Mo3Se4", "space_group": "R-3", "property": "barrier to an atom's migration", "of": {"atom": "Se", "mechanism": "vacancy", "path": "the easiest"}, "method": {"name": "r²SCAN in a supercell, on paths from nudged elastic bands in the learned potential PET-MAD", "program": "The DFT code, with UPET 0.3.1 and ASE 3.30 for the paths", "known_error": ""}, "notes": ["The barrier is the least energy, above the lowest form of one isolated vacancy, at which the hops that were found join into an endless path. The energy to make the vacancy, its binding to other defects, and zero-point motion are left out.", "The supercell has 56 atoms and repeats every 11.4 Å, with the crystal's lattice held. The vacancy is neutral, since the crystal is a metal.", "The potential's own figures and the size corrections come from structures that the learned potential PET-MAD relaxed and DFT didn't. The potential was trained on r²SCAN.", "Each energy has its own size correction, for the strain between the defect and its periodic copies, which the potential finds in a cell of 280 atoms.", "The limiting hop is that of DFT's path, and needn't be the one that sets the potential's own barrier.", "An element's sites are numbered in the order in which the structure lists them.", "The search follows a limited number of forms and hops, and can miss a lower path.", "Fixed settings of the search for hops, unless a run says otherwise: BFGS relaxes the defect's forms to 0.015 eV/Å or for 150 steps, whichever comes first. Each hop is first relaxed halfway along, in up to 5 of the roomiest ways past the atoms in between. Only hops that may bear on a barrier, and a few more, get a band, by one of those ways. Another way gets one only if its middle lies below that band's top, so a lower way can be missed. A band starts with 5 to 9 images between its ends, and has springs of 1 eV/Å² and the improved tangent. FIRE moves it to 0.3 eV/Å or for 25 steps, and then, with its top image climbing and looser limits for the others, to 0.04 eV/Å or for 80 steps. A band that passes a resting place is split there. A top image that hasn't settled is then moved on its own, by BFGS. A hop is given up if its ends relax to other places, if over 0.12 eV/Å is left on its top image, or if an atom jumps over 2.2 Å between images. In a larger cell BFGS relaxes each form and saddle to 0.01 eV/Å or for 110 steps, with a saddle kept from moving along its unstable mode, or along its band if none is found. It counts as lost there if its fastest atom's distance to one of its 4 nearest neighbours changes by over 0.3 Å. Any band still running 120 minutes into the search is stopped, and so is any relaxation at 180 minutes.", "Fixed settings of the denser bands in PET-MAD: up to 12 hops that still have no saddle, and may decide the easiest path or the barrier that was asked for, get such bands from two starts, and keep the lower. Those have 7 to 35 images between their ends, whatever number the run has set, and springs of 5 eV/Å². FIRE moves them whole for up to 250 steps, and only then do their top images climb, by BFGS. They are given up 220 minutes into the search, and in this potential the search's other two limits on time are 180 minutes longer than usual.", "Fixed settings of DFT's correction of a hop: it takes up to 10 quasi-Newton steps, which start from the potential's force constants and move no atom over 0.2 Å. They end once the next is predicted to change the energy by under 0.02 eV, or 0.06 after the last that is allowed, and that change is added. A saddle whose first forces reach 0.15 eV/Å (rms) is also tested by a step off it, if any step is left."], "caution": "The crystal's structure or ground state is in some doubt; see the notes after the results.", "values": {"barrier_eV": 1.48, "path_crosses_the_crystal": "in all three directions", "hops_calculated_in_DFT": [{"between": "Se1 and Se2", "length_Å": 3.73, "saddle_above_the_lowest_form_eV": 1.02}, {"between": "Se1 and Se2", "length_Å": 3.61, "saddle_above_the_lowest_form_eV": 1.48}, {"between": "Se1 and Se2", "length_Å": 3.54, "saddle_above_the_lowest_form_eV": 1.75}], "neighbours_of_the_moving_atom": {"at_the_limiting_saddle": "1 Mo at 2.35 Å and 2 Se at 2.99 to 3.16 Å", "nearest_other_atom_there": "Mo at 3.37 Å", "nearest_Mo_there_had_they_not_moved": "2.32 Å", "nearest_Mo_when_it_is_on_its_lattice_site": "4 at 2.55 to 2.68 Å"}, "size_correction_in_the_barrier_eV": 0.01, "by_the_learned_potential_alone": {"barrier_eV": 1.64, "energies_along_the_limiting_hop_without_size_correction_eV": [0.0, 0.13, 0.46, 0.97, 1.52, 1.77, 1.23, 0.68, 0.54], "limiting_hop_bows_by_Å": 0.4}}, "structure": {"cell": {"a": 9.731, "c": 11.362}, "sites": [["Mo", "18f", 0.0148, 0.164, 0.3993], ["Se", "6c", 0, 0, 0.2208], ["Se", "18f", 0.0118, 0.3751, 0.25]], "relaxed_in": "r²SCAN", "starting_structure": "a measured one from the Crystallography Open Database"}, "ground_state": {"method": "r²SCAN", "program": "dft", "energy_above_hull_meV_per_atom": 38, "magnetic_order": "none"}, "notes_on_the_results": {"notes": ["As the potential relaxes it, without DFT, the vacancy is lowest at Se1. It is 0.54 eV higher at Se2.", "The path that was followed crosses the crystal in the ab plane. With other hops, which only the potential followed here and puts no higher than the limiting one, a path crosses the crystal in all three directions.", "On the potential's vacancy and saddle, r²SCAN found forces of 0.21 eV/Å (rms). Relaxing them in r²SCAN moved atoms by up to 0.39 Å. That took 2 steps for the vacancy and 4 steps for the saddle.", "Of 12 candidate hops, the potential has a finished band for 5. The search dropped 1 of the 12 beforehand, for lying over about 5 eV halfway or for sliding to another resting place. With no correction for the cell's size, it has the limiting hop's top at 1.77 eV. The lowest hops that this calculation left to the potential are one from Se2 to Se2, of 3.54 Å, with its top at 1.63 eV; one from Se2 to Se2, of 3.84 Å, at 2.50 eV. Those with no finished band include one from Se2 to Se2, of 3.70 Å, whose roughly relaxed middle lies at 2.54 eV.", "Joining hops into one network in all three directions takes 1.47 eV without a size correction, by a calculation that rests partly on structures which only the potential relaxed. The barrier in three directions comes out the lower only by the two calculations' errors.", "In the supercell the potential has 1.69 eV for the saddle that limits its own easiest path, and on the same structures, with no atom moved, a second potential, PET-OMat, has 1.62 eV.", "The remaining notes are on the crystal's structure and ground state.", "Its volume ends 5% larger than in the measured structure from which it began, which is beyond the usual error."]}, "run_times": {"this_property": ["The learned potential PET-MAD, relaxations and nudged elastic bands for a vacancy's hops, then single points of the smaller cell in PET-OMat (55 atoms, at least 5 paths, minima and saddles relaxed again with 279 atoms): 5.3 min on 16 vCPUs (AMD EPYC).", "The learned potential PET-MAD, finite-difference Hessian to precondition DFT's steps, 4 runs (55 atoms): 47 to 56 s each on 4 vCPUs (AMD EPYC), summing to 3.5 min.", "r²SCAN single point, 2 runs (55 atoms, 54 k-points): 53 s to 2.2 min each on 16 vCPUs (AMD EPYC).", "r²SCAN single point, 17 runs (55 atoms, 54 k-points): 56 s to 2.2 min each on 16 vCPUs (AMD EPYC), summing to 30 min.", "Together these used 11 vCPU-hours."]}}